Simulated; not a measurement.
{"defect": "a dangling bond on Si, backed by three O", "passivant": "P in place of the Si", "place": "3.1 Å into the amorphous SiO₂ from interface 1, Si(001) under SiO₂", "stack": "SiO₂ on Si(001)", "series": ["one dangling bond's passivants (at H139, a dangling bond on Si, backed by three O) in a stack of SiO₂ on Si(001), by the passivant", "P in place of the Si on the dangling bonds in a stack of SiO₂ on Si(001)"], "model": "The clean cell has 258 atoms and is 12.2 × 12.2 Å in the plane. It repeats 18 Å of Si and 12 Å of amorphous SiO₂, with no vacuum. In the plane the Si has r²SCAN's lattice constant (a = 5.444 Å). The film is one small, fully bonded network of about 2.3 g/cm³, which stands in for the glass. The channel's atoms with one, two and three bonds to O number 2, 6 and 2 at interface 1, and 4, 5 and 2 at interface 2. The cell is one of 48 networks that were annealed by switching bonds under a model of springs, with six H atoms on chosen sorts of site. The learned potential PET-MAD relaxed the lowest, and r²SCAN chose among eight for a low energy, a clean gap, a small field in the channel and a usual density. The cell was aged until 47 anneals and pushes with PET-MAD proposed nothing that r²SCAN put 0.01 eV lower. r²SCAN then relaxed its atoms and its period. A real interface has many local structures, and this is only one.", "method": "Plane-wave PAW DFT in our DFT code, with waves that fade out about a cutoff of 510 eV and end at 561, the one k-point (¼, ¼, ¼) and 0.01 eV of Gaussian smearing. The meta-GGA r²SCAN and the screened hybrid HSE06 each relaxed all the atoms, at a fixed lattice. The learned potential PET-MAD, which knows no charge, relaxed 12 starts of the bare defect and 14 with the passivant, and proposed their forms. Rough neutral single points, and then the relaxed states' orbitals, suggested which charges could be stable with the Fermi level between about -1.6 and 2.7 eV on HSE06's scale below. No charge past ±4 was tried, nor past ±2 in a cell that differs from the clean one only by an O atom or an added H. r²SCAN relaxed the likeliest forms, and any that were built by rule, with the charge +1, 0 or −1 when bare and 0 or −2 with the passivant. HSE06 relaxed the lowest of them, and further starts. Each charge's lowest state was then solved again with a free spin and a search for lower electronic states. A charge counts only if it stays at the defect, and its periodic images are removed by this study's own solution of Komsa and Pasquarello's model for layered dielectrics. The single points are only of the charges that HSE06 holds. So small a cell can't show a shallow level. A layer's band edges are calculated apart, in the same functional on a k-mesh, and lined up by the potential at its inner atoms. They are the bulk material's, and lack a thin layer's confinement, though a monolayer's are those of the lone sheet. A crystal's have r²SCAN's shift from spin–orbit coupling, which nothing else has, and a glass's lie in the tails of its bands. No energy has vibrations or temperature.", "known_errors": "Against 10 measured activation energies of H₂'s reaction with dangling bonds and of the H's loss, with zero-point terms, HSE06 was 0.35 eV off on average (16% of their size). That missed our marks, but beat predicting no change between like cases. The others' mean misses were: HISS 0.36 eV (17%), r²SCAN 0.39 eV (18%). At the Si and Ge of a channel, its barriers counted from H₂ in the gas were on average 0.33 eV too low (21%), and its energies to free an H atom 0.48 eV too high (18%). Some of the measured barriers count from H₂ dissolved in the oxide, which could move that first error by 0.1 eV (6%) either way. Those are all in Si, SiGe, SiC or SiO₂, and no other material's, passivant's or step's energy was checked. r²SCAN's anharmonic X–H stretches were on average 2.6% from 12 measured ones, some of them on free surfaces. That failed our check, as it did no better between like cases than predicting no change. Against 10 measured levels of dangling bonds at Si and SiC under SiO₂, HSE06 was 0.58 eV off on average (28% of the gap). That failed our check, as it did no better between like cases than predicting no change. On Si its +1/0 levels were on average 0.31 eV too low (28%), and its 0/−1 levels 0.13 eV too high (12%). On SiC those of a C adatom over a second-layer C, which may not be the measured centre, were 2.01 eV too high (62%). Against 46 measured levels of main-group defects in bulk crystals, placed in the middle of such stacks' channels, HSE06 gave a value for 43, and was 0.13 eV off on average (7% of the gap). That missed our marks, but beat predicting no change between like cases. Against 24 measured levels of transition metals placed likewise, HSE06 was 0.18 eV off on average (13% of the gap). That passed our check. Against 9 measured levels in insulators, which are less surely assigned, HSE06 gave a value for 7, and was 0.54 eV off on average (8% of the insulator's calculated gap), mostly too low. That missed our marks, but beat predicting no change between like cases. Against 36 measured valence offsets at insulators, HSE06 was 0.73 eV off on average (36% of their size), mostly too low. That missed our marks, but beat predicting no change between like cases. HSE06's isotropic hyperfine couplings were a median of 22% from 9 measured ones. That missed our marks, but beat predicting no change between like cases. This stack's HSE06 barrier for holes from Si into amorphous SiO₂, as a mean over its interfaces, is 0.74 eV (17%) under the median of 4 laboratories' measurements. This stack's HSE06 barrier for electrons from the valence edge of Si into amorphous SiO₂, as a mean over its interfaces, is 0.49 eV (12%) under the median of 2 laboratories' measurements. A 4×4 k-mesh moved r²SCAN's formation energies of seven defects by up to 0.03 eV (about 1%) in a stack on Si that is 12 Å wide, and a Si vacancy's by 0.18 eV (about 5%) in one of 11 Å. The search for forms had one round unless the method says two, and it can miss a lower one, above all in a glass. After one round, a harder search put some charge over 0.1 eV lower in r²SCAN in 18 of 70 random defects, by 0.55 eV on average (19% of those formation energies) and up to 1.3. After two, a third round did so in 8 of 50 others, by 0.47 eV on average (23% of those formation energies) and up to 1.0. A state with fewer than two unpaired electrons had our DFT code's light search for lower electronic states, and its standard one lowered none of 180 such states. In 139 defects, VASP's r²SCAN levels on the same structures differed by 0.02 eV on average (0.8% of the first layer's HSE06 gap). In 73 cases drawn at random, a wider search from another seed found a passivated form over 0.1 eV lower in r²SCAN for 21, by up to 3.44 eV (74% of its binding energy). In 69 cases, VASP's r²SCAN binding energy on the same structures differed by 0.03 eV on average (0.5%).", "notes": ["Bare: The defect may have further levels in its own layer's wider gap, since a charge whose orbital lies in the bands of Si can't be kept on it here.", "Bare: At a level outside the gap of Si, one of the two charges would in time give its carrier to those bands. It stays at the defect here, since this thin cell's gap is wider or its own atoms hold it.", "With the passivant: Other charges were tried only in r²SCAN, which gave none that HSE06 took up. This cell can't show a shallow level.", "With the passivant: The defect may have further levels in its own layer's wider gap, since a charge whose orbital lies in the bands of Si can't be kept on it here."], "conventions": "Edges, levels and orbitals count from each functional's own valence edge of Si, where that layer comes nearest to the bare defect. A built-in field makes that edge vary with depth, which moves any energy that changes the charge. A binding energy is what it takes to remove the passivant, and a reaction energy is negative where passivation gives energy off. A solid element has its r²SCAN structure, a dense k-mesh, and no spin unless it's Cr, Mn, Fe, Co or Ni. An energy at an edge or at mid-gap has the Fermi level there in Si, and each defect in its lowest held charge. Atoms keep their numbers in the clean stack, added ones follow those, and z runs across the layers. Each near atom is at its periodic image nearest the defect, so a bond may cross the cell's edge. An IAO charge is an atom's charge in our DFT code's intrinsic atomic orbitals.", "band_edges_eV": {"HSE06": {"Si": {"valence": 0.0, "conduction": 1.13}, "amorphous SiO₂": {"valence": -3.65, "conduction": 3.82}}, "HISS": {"Si": {"valence": 0.0, "conduction": 1.41}, "amorphous SiO₂": {"valence": -4.15, "conduction": 4.39}}, "TASK": {"Si": {"valence": 0.0, "conduction": 1.0}, "amorphous SiO₂": {"valence": -3.45, "conduction": 5.05}}, "r²SCAN": {"Si": {"valence": 0.0, "conduction": 0.76}, "amorphous SiO₂": {"valence": -3.07, "conduction": 3.3}}, "G₀W₀ from HSE06, in the bulk crystal, on HSE06's scale, with no like correction to the defect's levels": {"known_error": "G₀W₀'s edges aren't shown to be better than the hybrids'. It has no vertex terms or vibrations, its gap of Si is 1.41 eV, or 26% over the 1.12 measured at room temperature, and a start from r²SCAN made seven crystals' gaps 6 to 15% narrower.", "Si": {"valence": -0.55, "conduction": 0.86}}}, "reaction_energy_at_mid-gap_eV": {"exchanging atoms with black P and Si": {"HSE06": 0.65, "HISS": 0.77, "r²SCAN": 0.86}}, "effect on the gap of Si": {"bare, it has a deep level in the gap; with the passivant, it is neutral across the gap": ["HSE06", "HISS"], "bare, it is neutral across the gap; with the passivant, it is neutral across the gap": ["r²SCAN"]}, "lowest_held_charges_as_the_Fermi_level_rises_through_that_gap": {"bare": {"HSE06": ["+1", "0"], "HISS": ["+1", "0"], "TASK": ["0"], "r²SCAN": ["0"]}, "passivated": {"HSE06": ["0"], "HISS": ["0"], "r²SCAN": ["0"]}}, "charge_transition_levels_eV": {"bare": {"+1/0": {"HSE06": 0.26, "HISS": 0.43, "TASK": -0.47, "r²SCAN": -0.15}, "0/−1": {"HSE06": 1.52, "HISS": 1.89, "TASK": 1.5, "r²SCAN": 1.3}}, "passivated": "No deep level was found."}, "agreement_of_the_functionals": {"all_give_the_reaction_with_the_elements_one_sign": true, "all_give_one_effect_on_the_gap": false}, "bare_at_mid-gap_in_HSE06": [{"charge": "0", "net_spin_moment_mu_B": 1, "atoms": [{"atom": "Si138", "bonds_angstrom": {"O241": 1.62, "O177": 1.626, "O176": 1.65}, "bond_angles_degrees": [107.8, 108.0, 110.8], "iao_charge": 1.4, "iao_charge_in_the_clean_stack": 1.56}], "largest_move_of_a_host_atom_angstrom": {"within 5 Å": 0.02, "beyond": 0.01}, "hirshfeld_spins": {"Si138": 0.72}, "hyperfine_couplings_MHz": [{"atom": "Si138", "isotope": "Si-29", "isotropic": -1276.7, "principal_values": [-1395.9, -1217.4, -1216.9]}, {"atom": "O241", "isotope": "O-17", "isotropic": -103.3, "principal_values": [-119.1, -96.1, -94.8]}, {"atom": "O177", "isotope": "O-17", "isotropic": -98.4, "principal_values": [-112.1, -92.1, -91.0]}, {"atom": "O176", "isotope": "O-17", "isotropic": -78.4, "principal_values": [-100.7, -67.8, -66.8]}], "localised_orbitals": [{"eV": -0.97, "spin": "up", "filling": 1.0, "share_on_the_near_atoms": 0.77, "largest_shares": {"Si138": 0.51, "O176": 0.08}}], "included_correction_for_periodic_images_eV": 0.0}], "passivated_in_HSE06": [{"charge": "0", "net_spin_moment_mu_B": 0, "atoms": [{"atom": "P259", "bonds_angstrom": {"O241": 1.612, "O177": 1.613, "O176": 1.653}, "bond_angles_degrees": [100.3, 100.3, 100.5], "iao_charge": 1.32}], "new_bonds_angstrom": {"O176–P259": 1.65, "O177–P259": 1.61, "O241–P259": 1.61}, "largest_move_of_a_host_atom_angstrom": {"within 5 Å": 0.18, "beyond": 0.06}, "included_correction_for_periodic_images_eV": 0.0, "near_atoms_angstrom": {"P259": [0.0, 0.0, 0.0], "O241": [0.92, -1.11, 0.72], "O177": [0.03, 1.16, 1.12], "O176": [1.07, 0.62, -1.1], "Si148": [1.29, 2.09, -1.8], "Si157": [1.02, 1.94, 2.15], "Si167": [1.91, -2.07, 1.56], "O207": [-0.13, 2.91, -1.78], "H141": [-0.96, -3.36, 0.0], "O208": [2.55, 1.89, 1.6], "O140": [-1.6, -3.34, 0.71], "O247": [-2.56, 2.77, -0.6], "O232": [2.31, 2.93, -0.86], "O256": [-2.08, 1.54, -2.85], "Si166": [-1.74, 2.86, -2.0], "O182": [-0.99, -0.56, -3.73], "O258": [0.9, 1.25, 3.61]}}], "charges_tried_and_not_held_with_the_passivant": {"r²SCAN": {"−2": "an electron lay in the stack's own empty states, wholly or in part"}}, "run_times": ["r²SCAN relaxation in our DFT code, 9 runs (257 to 258 atoms): 66 to 470 s each on 16 vCPUs (AMD EPYC, Intel Xeon, Intel Xeon Platinum 8488C).", "search of the defect's forms with the learned potential PET-MAD, 2 runs (257 atoms): 195 to 223 s each on 16 vCPUs (Intel Xeon).", "r²SCAN single point with a search for lower states in our DFT code, 4 runs (257 to 258 atoms): 104 to 190 s each on 16 vCPUs (AMD EPYC).", "r²SCAN rough single points on the proposed forms in our DFT code, 4 runs (257 atoms): 17 to 117 s each on 16 vCPUs (AMD EPYC, Intel Xeon).", "HSE06 relaxation in our DFT code, 2 runs (257 to 258 atoms): 16 to 20 s each on one H100.", "HSE06 single point with a search for lower states in our DFT code, 4 runs (257 to 258 atoms): 34 to 40 s each on one H200.", "HSE06 relaxation in our DFT code, 3 runs (257 atoms): 20 to 23 s each on one H200.", "HISS single point with a search for lower states in our DFT code, 4 runs (257 to 258 atoms): 52 to 60 s each on one H200.", "TASK single point with a search for lower states in our DFT code, 2 runs (257 atoms): 14 to 22 s each on one H200.", "TASK single point with a search for lower states in our DFT code, 2 runs (257 to 258 atoms): 103 to 149 s each on 16 vCPUs (AMD EPYC).", "r²SCAN single point with a search for lower states in our DFT code (257 atoms): 11 s on one H100.", "HSE06 single point with a search for lower states in our DFT code (257 atoms): 37 s on one H100.", "HISS single point with a search for lower states in our DFT code (257 atoms): 51 s on one H100."]}